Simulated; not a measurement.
{"formula": "CsRbSiOSeS", "space_group": "C2/m", "property": "refractive index and optical absorption", "method": {"name": "r²SCAN+rVV10 by independent particles, moved to HSE06's gap, without excitons, local fields, phonons or spin–orbit coupling", "program": "dft", "known_error": "In our tests on 54 crystals with direct gaps over 1.2 eV, it missed the refractive index measured below the gap by 3% on average, while Abbe numbers were about a quarter too high, and absorption near the edge was often only half the measured."}, "notes": ["The remaining notes are on the crystal's structure and ground state.", "The gap in r²SCAN+rVV10 is typically 20 to 30% too narrow, by our tests."], "caution": "Some of these results are doubtful; see the notes after them.", "structure": {"cell": {"a": 14.121, "b": 6.905, "c": 9.563, "beta": 129.8}, "sites": [["Cs", "4i", 0.0654, 0, 0.3009], ["Rb", "4i", 0.3207, 0, 0.2191], ["Si", "4i", 0.4019, 0, 0.8447], ["O", "4g", 0, 0.3278, 0], ["Se", "4i", 0.2215, 0, 0.7848], ["S", "4i", 0.39, 0, 0.6177]], "relaxed_in": "r²SCAN+rVV10", "starting_structure": "a calculated one from the Open Quantum Materials Database"}, "values": {"refractive_index_at_long_wavelengths": 1.82, "electronic_permittivity": 3.32, "refractive_index_at_589_nm": 1.87, "refractive_index_at_589_nm_by_polarisation": {"along b": 1.78, "at 53° from c": 1.84, "at 14° from a": 1.98}, "birefringence_at_long_wavelengths": 0.173, "birefringence_at_589_nm": 0.2, "abbe_number": 25, "onset_of_direct_absorption_at_1_per_μm_eV": 4.33, "onset_above_band_gap_eV": 0.22, "onset_of_direct_absorption_at_10_per_μm_eV": 4.92, "direct_absorption_at_589_nm_per_μm": 0, "efficiency_of_an_ideal_solar_cell_0.5_μm_thick_by_direct_absorption_percent": 0.0}, "ground_state": {"method": "r²SCAN+rVV10", "program": "dft", "energy_above_hull_meV_per_atom": 61, "magnetic_order": "none"}, "notes_on_the_results": {"notes": ["Every transition is moved up by 0.61 eV, which makes the least direct gap 4.19 eV, as in HSE06. The band gap in HSE06 is 4.11 eV, and without phonons nothing is absorbed between the two.", "The transition across r²SCAN+rVV10's least direct gap, at Γ, is allowed: its Kane energy 2|p|²/m is 1.05 eV, as a mean over polarisations. That is summed over the 2 transitions within about 0.03 eV of the lowest.", "Some polarisation reaches 1 per μm at 4.20 eV, and at 4.74 eV all of them do, a spread of 0.54 eV. The first polarisation lies along c and the last along b, 90° apart.", "Up to 11 eV, the mean ε₂, smoothed by 0.1 eV, has peaks of 3.8 at 6.6 eV and 4.1 at 8.7 eV.", "Spin–orbit coupling, which is left out, narrows the band gap by 0.08 eV, and may move the onsets by as much.", "The onsets share the error of HSE06's gap. In our tests on crystals other than halides to which it gave 4 to 6 eV, HSE06 missed 14 measured band gaps by 0.4 eV on average, nearly always too narrow, and 28 edges of absorption by as much, either way."]}, "run_times": {"this_property": ["HSE06 single point with band energies (12 atoms, 18 k-points, bands at 5 k-points): 20 s on 16 vCPUs (Intel Xeon).", "r²SCAN+rVV10 single point with independent-particle optics (12 atoms, 45 k-points, 114 bands, k·p interpolation between the k-points): 76 s on 4 vCPUs (Intel Xeon).", "r²SCAN+rVV10 single point with independent-particle optics (12 atoms, 45 k-points, 1 k-point for the optics, 31 empty bands): 53 s on 4 vCPUs (Intel Xeon).", "Together these used 14 vCPU-minutes."]}}